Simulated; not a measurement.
{"formula": "AlRuIrO6", "space_group": "P-31c", "property": "a calculation that gave no result", "of": {"calculation": "magnetocrystalline anisotropy", "settings": {"functional": "r2SCAN", "self-consistent": false}}, "method": {"name": "magnetocrystalline anisotropy, for the crystal as relaxed in r²SCAN", "program": "dft"}, "notes": ["The remaining notes are on the crystal's structure and ground state.", "Without a U, r²SCAN can turn an insulating oxide or halide with moments into a metal.", "The magnetic orders were compared without spin–orbit coupling, which is strong on Ru, and can change which is lowest.", "r²SCAN can give a metal moments that are too large, or that the real one lacks, and can choose the wrong order."], "structure": {"cell": {"a": 4.919, "c": 8.394}, "sites": [["Al", "2c", "1/3", "2/3", 0.25], ["Ru", "2b", 0, 0, 0], ["Ir", "2d", "2/3", "1/3", 0.25], ["O", "12i", 0.0138, 0.3434, 0.1278]], "relaxed_in": "r²SCAN", "starting_structure": "a calculated one from the Alexandria database"}, "ground_state": {"method": "r²SCAN", "program": "dft", "energy_above_hull_meV_per_atom": 82, "magnetic_order": "ferromagnetic"}, "notes_on_the_results": {"notes": ["The anisotropy is not settled, since the spins' response to spin–orbit coupling comes out unstable. An unstable response may be the method's fault, or the calculated collinear order may be no minimum."]}, "run_times": {"this_calculation": ["r²SCAN single point with force-theorem magnetic anisotropy (18 atoms, 320 k-points, spin-polarised): 55 s on 16 vCPUs (Intel Xeon).", "pymatgen, Ewald sums of magnetic dipoles: 2 s on 4 vCPUs (AMD EPYC).", "r²SCAN single point with force-theorem magnetic anisotropy, stopped by an error, 3 runs (18 atoms, 320 k-points, 2,560-point k-mesh for the non-self-consistent bands, spin-polarised): 81 s to 3.2 min each on 16 vCPUs, summing to 7.0 min.", "Together these used 2.1 vCPU-hours."]}}